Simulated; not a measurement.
{"material": "amorphous SiO₂/largely crystalline HfO₂ with an oxide layer of 75% Y and 25% Mo", "family": "dipole layers between amorphous silica and largely crystalline hafnia", "design": {"dopant": "Y", "codopant": "Mo", "share": 25}, "added_cations_1e14_per_cm2": {"Mo": 1.81, "Y": 5.44}, "method": "Learned potentials made this structure. NEP89 quenched the two films, and PET-MAD relaxed them, and then, with every mass set to 25 u, melted the middle of the stack at 5000 K, held it at 3200 K for 4.5 ps, cooled it to 1400 K in 9 ps and then to 100 K, and relaxed it. r²SCAN at 500 eV (PAW, Γ point, dipole correction) then relaxed it for up to 12 steps, towards 0.12 eV/Å. Atoms tagged 0 stayed where the potentials put them, and those tagged 2 moved as one body. The undoped stacks' and crystalline oxides' values were calculated beforehand in the DFT code, with the same PAW files. A threshold shift is the vacuum step of a blank, which is the same stack with a layer of HfO₂, less this stack's.", "check_against_measurements": "This method missed its check: for six elements, differences between mean shifts were 0.32 V off, where 0.25 was allowed and predicting no change gives 0.44. That supports a large change's direction, and not its size. The other quantities are unchecked. No measured shift was compared for Mo. Measured with Y alone, in other stacks: −0.14 V for 0.1 nm of its oxide, and −0.22 V for 0.7 nm (Zheng et al., IEEE Transactions on Electron Devices, 2022).", "limits": "There is no silicon channel, gate metal or fixed charge, and the layer was put at the interface by hand. The potentials have no explicit long-range electrostatics. PET-MAD's energies favour large dipoles more than r²SCAN's do, so it probably exaggerates differences between layers. The slab's free faces can set its gap. The melt's height is fixed by an assumed volume for each oxide, which the added thickness mostly repeats.", "note": "This is one small glass. Its step scatters from glass to glass by 0.6 to 1.2 V, depending on the layer, so only the mean of many is a prediction. A state's shares are as the DFT code divides it among the atoms, and another division would give other shares.", "zero_of_the_shifts": "The blank only adds HfO₂ to HfO₂, which should shift nothing, yet its vacuum step lies 0.26 ± 0.05 V from that of the stack with no layer, for an unknown cause. So the zero of these shifts is unsure by about that much, and those from the blank were mostly more negative than the measured ones.", "threshold_shift_of_all_cells_V": {"mean": -0.419, "standard_error": 0.08, "cells": 128, "mean_from_the_stack_with_no_layer": -0.154}, "r2SCAN": {"vacuum_step_hafnia_less_silica_eV": -0.951, "slab_gap_eV": 1.474, "highest_filled_state_shares": {"O": 0.96, "Si": 0.0, "Hf": 0.04, "Y": 0.0, "Mo": 0.0}, "lowest_empty_state_shares": {"O": 0.38, "Si": 0.02, "Hf": 0.0, "Y": 0.0, "Mo": 0.6}, "threshold_shift_V": -0.878, "largest_force_left_eV_per_angstrom": 0.056, "dopants": {"Mo": {"effective_coordination_number": 4.15, "oxygen_bond_angstrom": 1.787, "share_of_its_oxygens_on_Si": 0.38, "share_of_its_oxygens_on_Hf": 0.12}, "Y": {"effective_coordination_number": 5.5, "oxygen_bond_angstrom": 2.263, "share_of_its_oxygens_on_Si": 0.32, "share_of_its_oxygens_on_Hf": 0.75}}, "Si_O_Si_bridges": 40, "oxygens_on_one_Si": 16, "O_O_bonds": 0}, "structure_from_the_learned_potentials": {"cell_angstrom": [10.5, 10.5, 30.0], "elements": "O O Si O O Si O O O O Si Si O Si O O Si Si Si O Si O O O Si Si O O O O Si Si O O O O Si O O O O O Si O Si Si O Si O O O O Si O O O O O O O O Si O Si Si Si O O Si O O O O O Hf O O O O O O Hf Hf Hf Hf O Hf Hf O O O O O O O Hf O Hf O O O O O O Hf O Hf Hf O O Hf O Hf O O O O O Hf Hf Hf O O Hf O O O Hf O O O Hf Hf O O Hf O O O O Hf Hf O O O Y O O Y O O Y O O O O Y Y O O Mo O O O O Mo Y", "tags": "10011100110111100111001010010100011010000001010000110001011001111111010121122121211112211111222221211221122211222122111111112222111221221211222211111111111111111111111", "positions_angstrom": [[8.748, 3.425, 9.777], [4.109, 6.675, 7.56], [1.584, 4.051, 8.084], [0.169, 8.44, 14.288], [6.55, 5.753, 11.472], [1.565, 3.799, 11.224], [2.352, 7.379, 5.807], [8.678, 5.124, 7.7], [4.346, 1.169, 10.488], [5.082, 3.647, 10.71], [1.629, 8.667, 6.528], [9.873, 6.782, 18.732], [7.429, 9.742, 12.569], [2.265, 8.803, 9.607], [7.839, 9.508, 15.16], [1.655, 8.47, 8.154], [7.398, 9.168, 8.616], [2.643, 6.515, 11.619], [8.526, 10.195, 11.469], [2.769, 2.882, 11.825], [3.836, 0.393, 6.385], [2.869, 3.189, 7.616], [2.874, 7.01, 13.188], [0.127, 3.354, 7.919], [2.535, 6.036, 14.544], [7.943, 5.652, 6.336], [7.91, 9.407, 5.516], [5.697, 3.211, 15.497], [6.96, 10.434, 7.696], [1.938, 7.67, 10.724], [5.672, 6.67, 7.98], [6.789, 10.482, 6.076], [5.194, 10.15, 5.835], [1.992, 10.438, 9.804], [7.432, 7.275, 13.542], [5.534, 3.272, 6.742], [0.375, 9.762, 13.272], [0.074, 8.82, 6.04], [6.182, 8.06, 8.676], [6.534, 6.389, 6.649], [7.602, 4.289, 5.464], [2.514, 9.981, 6.133], [3.943, 3.288, 6.386], [3.899, 9.073, 9.607], [9.007, 8.393, 6.242], [7.071, 8.857, 13.874], [3.984, 0.674, 7.991], [2.973, 6.073, 6.554], [8.116, 2.613, 7.367], [3.692, 1.853, 5.631], [0.168, 3.065, 11.54], [1.789, 4.164, 9.679], [9.042, 3.619, 8.215], [3.614, 4.779, 5.732], [7.008, 1.477, 5.431], [4.034, 6.068, 10.893], [8.846, 6.849, 5.69], [1.659, 5.264, 11.921], [8.233, 3.821, 12.259], [8.65, 8.45, 7.841], [5.913, 5.393, 8.948], [3.61, 0.196, 9.476], [8.639, 1.319, 11.394], [9.082, 2.857, 11.252], [4.336, 2.426, 11.49], [5.358, 5.203, 10.477], [1.112, 0.537, 18.549], [3.348, 4.688, 14.535], [7.038, 2.917, 6.201], [7.947, 9.644, 10.054], [1.665, 5.462, 7.305], [4.96, 2.064, 12.887], [0.426, 6.056, 24.562], [3.725, 0.442, 18.535], [0.099, 4.078, 20.386], [8.067, 7.797, 22.554], [5.346, 0.802, 22.749], [1.968, 9.445, 16.143], [8.111, 2.545, 24.508], [6.49, 9.185, 20.56], [0.421, 2.556, 24.568], [10.33, 9.614, 19.164], [7.711, 7.649, 20.538], [2.28, 7.623, 20.533], [6.097, 4.104, 20.442], [0.419, 9.558, 24.569], [6.819, 4.296, 24.135], [7.556, 0.544, 20.324], [0.726, 7.704, 18.915], [6.335, 0.3, 18.718], [8.692, 7.935, 18.784], [6.765, 5.984, 20.571], [8.067, 4.294, 22.55], [8.111, 9.542, 24.514], [5.346, 4.301, 22.745], [1.569, 7.807, 24.14], [0.096, 0.804, 22.752], [2.451, 0.666, 17.028], [2.817, 7.813, 22.553], [10.041, 9.329, 16.972], [5.401, 8.489, 17.479], [8.067, 0.793, 22.556], [5.346, 7.804, 22.747], [9.568, 2.566, 21.022], [4.902, 9.41, 19.22], [0.094, 7.806, 22.753], [4.231, 2.552, 23.035], [6.817, 7.797, 24.138], [7.683, 1.323, 16.498], [9.466, 5.997, 20.142], [1.567, 0.806, 24.143], [8.116, 6.041, 24.509], [9.482, 2.551, 23.037], [5.838, 5.959, 16.045], [5.67, 2.55, 24.562], [2.862, 9.558, 24.513], [8.965, 0.68, 18.93], [3.87, 9.576, 20.961], [8.622, 2.444, 17.988], [0.689, 7.825, 16.067], [3.136, 4.497, 20.008], [4.075, 0.518, 15.619], [1.756, 2.996, 20.14], [9.342, 0.339, 15.821], [2.818, 4.304, 22.549], [2.867, 6.056, 24.504], [2.864, 2.559, 24.511], [9.484, 6.05, 23.036], [10.047, 3.823, 18.51], [7.264, 2.617, 19.778], [3.96, 6.094, 20.984], [9.48, 9.553, 23.04], [6.816, 0.796, 24.14], [10.118, 6.257, 17.218], [5.674, 6.05, 24.559], [4.234, 6.053, 23.031], [1.245, 9.437, 20.633], [0.096, 4.301, 22.751], [3.449, 7.87, 18.986], [9.055, 9.53, 20.869], [1.572, 4.304, 24.138], [4.23, 9.554, 23.038], [5.669, 9.549, 24.566], [2.817, 0.81, 22.556], [9.346, 6.224, 12.008], [3.767, 2.573, 14.575], [7.971, 4.891, 14.521], [4.406, 2.928, 20.874], [4.221, 6.463, 17.548], [5.536, 9.005, 14.312], [4.986, 4.677, 18.922], [0.936, 4.163, 16.791], [2.947, 7.169, 15.699], [2.512, 5.019, 18.07], [10.197, 0.514, 14.073], [1.004, 5.825, 15.07], [2.427, 0.813, 20.371], [3.386, 9.14, 14.418], [10.075, 2.091, 16.595], [2.275, 2.476, 16.241], [7.939, 5.66, 12.684], [9.978, 9.581, 11.895], [7.617, 4.177, 17.343], [1.95, 9.973, 13.068], [1.488, 5.698, 20.56], [6.783, 4.53, 15.834], [6.062, 10.295, 16.42]]}, "structure_after_r2SCAN": {"cell_angstrom": [10.5, 10.5, 30.0], "elements": "O O Si O O Si O O O O Si Si O Si O O Si Si Si O Si O O O Si Si O O O O Si Si O O O O Si O O O O O Si O Si Si O Si O O O O Si O O O O O O O O Si O Si Si Si O O Si O O O O O Hf O O O O O O Hf Hf Hf Hf O Hf Hf O O O O O O O Hf O Hf O O O O O O Hf O Hf Hf O O Hf O Hf O O O O O Hf Hf Hf O O Hf O O O Hf O O O Hf Hf O O Hf O O O O Hf Hf O O O Y O O Y O O Y O O O O Y Y O O Mo O O O O Mo Y", "tags": "10011100110111100111001010010100011010000001010000110001011001111111010121122121211112211111222221211221122211222122111111112222111221221211222211111111111111111111111", "positions_angstrom": [[8.742, 3.519, 9.778], [4.109, 6.675, 7.56], [1.584, 4.051, 8.084], [0.183, 8.596, 14.203], [6.538, 5.854, 11.461], [1.557, 3.891, 11.226], [2.352, 7.379, 5.807], [8.678, 5.124, 7.7], [4.304, 1.253, 10.465], [5.099, 3.706, 10.793], [1.629, 8.667, 6.528], [9.78, 7.069, 18.602], [7.368, 9.95, 12.501], [2.249, 8.854, 9.599], [7.874, 9.687, 15.061], [1.655, 8.47, 8.154], [7.398, 9.168, 8.616], [2.651, 6.602, 11.598], [8.501, 10.326, 11.418], [2.754, 2.974, 11.817], [3.836, 0.393, 6.385], [2.869, 3.189, 7.616], [2.91, 7.164, 13.126], [0.127, 3.354, 7.919], [2.591, 6.257, 14.52], [7.943, 5.652, 6.336], [7.91, 9.407, 5.516], [5.903, 3.566, 15.221], [6.96, 10.434, 7.696], [1.903, 7.723, 10.698], [5.672, 6.67, 7.98], [6.789, 10.482, 6.076], [5.194, 10.15, 5.835], [1.963, 10.488, 9.754], [7.488, 7.486, 13.388], [5.534, 3.272, 6.742], [0.374, 9.903, 13.18], [0.074, 8.82, 6.04], [6.182, 8.06, 8.676], [6.534, 6.389, 6.649], [7.602, 4.289, 5.464], [2.514, 9.981, 6.133], [3.943, 3.288, 6.386], [3.883, 9.128, 9.65], [9.007, 8.393, 6.242], [7.074, 9.036, 13.798], [3.984, 0.674, 7.991], [2.973, 6.073, 6.554], [8.116, 2.613, 7.367], [3.692, 1.853, 5.631], [0.155, 3.18, 11.556], [1.788, 4.212, 9.672], [9.042, 3.619, 8.215], [3.614, 4.779, 5.732], [7.008, 1.477, 5.431], [4.024, 6.129, 10.849], [8.846, 6.849, 5.69], [1.668, 5.355, 11.915], [8.245, 3.967, 12.276], [8.65, 8.45, 7.841], [5.913, 5.393, 8.948], [3.585, 0.245, 9.481], [8.622, 1.445, 11.344], [9.069, 2.984, 11.265], [4.301, 2.476, 11.509], [5.358, 5.253, 10.49], [1.041, 0.822, 18.393], [3.45, 4.935, 14.539], [7.038, 2.917, 6.201], [7.941, 9.702, 10.026], [1.665, 5.462, 7.305], [4.885, 2.044, 12.903], [0.284, 6.359, 24.435], [3.662, 0.732, 18.469], [-0.004, 4.364, 20.267], [7.924, 8.1, 22.426], [5.203, 1.105, 22.622], [1.952, 9.695, 16.01], [7.968, 2.849, 24.381], [6.395, 9.496, 20.478], [0.278, 2.859, 24.44], [10.249, 9.906, 19.033], [7.61, 7.956, 20.401], [2.194, 7.917, 20.384], [6.02, 4.391, 20.344], [0.276, 9.862, 24.442], [6.676, 4.6, 24.008], [7.487, 0.854, 20.202], [0.642, 7.983, 18.776], [6.273, 0.572, 18.595], [8.618, 8.24, 18.649], [6.653, 6.301, 20.443], [7.924, 4.598, 22.423], [7.968, 9.846, 24.387], [5.203, 4.605, 22.618], [1.426, 8.11, 24.012], [-0.047, 1.107, 22.624], [2.435, 0.892, 16.932], [2.674, 8.116, 22.426], [10.027, 9.595, 16.846], [5.449, 8.687, 17.479], [7.924, 1.097, 22.428], [5.203, 8.108, 22.62], [9.446, 2.856, 20.892], [4.824, 9.694, 19.136], [-0.049, 8.11, 22.626], [4.088, 2.856, 22.907], [6.674, 8.101, 24.011], [7.648, 1.54, 16.377], [9.362, 6.282, 20.005], [1.424, 1.11, 24.016], [7.973, 6.344, 24.381], [9.339, 2.854, 22.91], [5.858, 6.286, 15.895], [5.527, 2.853, 24.435], [2.719, 9.861, 24.386], [8.902, 0.979, 18.804], [3.743, 9.84, 20.84], [8.552, 2.716, 17.84], [0.694, 8.05, 16.002], [3.041, 4.782, 19.882], [4.113, 0.731, 15.586], [1.659, 3.282, 20.025], [9.334, 0.59, 15.696], [2.674, 4.608, 22.422], [2.724, 6.36, 24.376], [2.722, 2.863, 24.384], [9.341, 6.354, 22.909], [9.986, 4.069, 18.387], [7.156, 2.9, 19.635], [3.841, 6.416, 20.835], [9.337, 9.857, 22.913], [6.673, 1.1, 24.013], [10.042, 6.522, 17.1], [5.53, 6.354, 24.432], [4.091, 6.357, 22.904], [1.139, 9.73, 20.495], [-0.047, 4.605, 22.624], [3.338, 8.192, 18.81], [8.955, 9.828, 20.737], [1.429, 4.608, 24.01], [4.087, 9.857, 22.911], [5.526, 9.853, 24.439], [2.674, 1.114, 22.429], [9.355, 6.37, 11.784], [3.895, 2.82, 14.622], [8.186, 5.249, 14.47], [4.313, 3.232, 20.755], [4.237, 6.729, 17.479], [5.549, 9.139, 14.28], [4.933, 4.959, 18.819], [0.902, 4.378, 16.684], [2.969, 7.435, 15.628], [2.472, 5.286, 17.938], [10.222, 0.684, 13.958], [1.058, 6.031, 15.02], [2.322, 1.106, 20.248], [3.397, 9.388, 14.315], [10.003, 2.394, 16.424], [2.268, 2.695, 16.135], [8.0, 5.849, 12.591], [9.938, 9.69, 11.835], [7.574, 4.497, 17.27], [1.942, 10.092, 12.92], [1.388, 5.983, 20.402], [6.887, 4.912, 15.706], [6.097, 10.452, 16.344]]}, "run_times": ["melt and quench of 2 cells with the learned potential PET-MAD, 64 runs (167 atoms): 3,238 to 5,527 s each on 4 vCPUs (AMD EPYC, Intel Xeon).", "r²SCAN relaxation, 128 runs (167 atoms): 131 to 953 s each on 16 vCPUs (AMD EPYC, Intel Xeon).", "HSE06 single point, 4 runs (167 atoms): 482 to 805 s each on 16 vCPUs (AMD EPYC, Intel Xeon)."]}